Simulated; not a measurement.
{"formula": "Sr2CoIrO6", "space_group": "P-1", "property": "magnetic ground state among collinear orders", "method": {"name": "r²SCAN+U (U = 2.3 eV on Co)", "program": "dft", "known_error": "On oxides and halides with a U in our tests, it told rightly whether a magnet has a net moment or is an antiferromagnet in 158 of 184, missed measured ordered moments by 0.3 μB on average, and gave an order to 10 of 11 that really have none. Its competing phases and elements may have used any of our builds. Put on one zero, their energies agreed within 0.13 meV per atom in nine of ten, but about one magnetic run in fifty ended in another state."}, "notes": ["The moments are spins alone, and a site's is that within a sphere whose radius is about 0.4 of its atom's shortest bond. That holds only a third to three quarters of a 4d or 5d ion's spin.", "A label such as O2 counts that element's sites, in the structure's order.", "The values with spin–orbit coupling rest on a further run, with no atom moved and the spins started along c. All the others leave it out.", "With spin–orbit coupling a gap in r²SCAN+U is usually too narrow, so it needn't be nearer the real one than the gap without.", "The magnetic orders were compared without spin–orbit coupling, which is strong on Ir, and can change which is lowest."], "caution": "Some of these results are doubtful; see the notes after them.", "values": {"magnetic_order": "antiferromagnetic", "kind_of_order_is_decided_in_this_method": true, "net_moment_μB_per_formula_unit": 0.0, "site_moments_μB": {"Co": [2.63, -2.63], "Ir": [1.12, -1.12], "O2": [0.2, -0.2], "O3": [0.21, -0.21], "O1": [0.11, -0.11]}, "with_spin_orbit": {"sizes_of_spin_moments_μB": {"Co": 2.63, "Ir": 1.05, "O": 0.17}}, "without_it_on_the_same_k_points": {"sizes_of_spin_moments_μB": {"Co": 2.63, "Ir": 1.12, "O": {"from": 0.11, "to": 0.21}}}, "list_of_orders": [{"order": "the ground state's order (spins opposed in all of the Co–Ir pairs at 3.93 Å, none at 3.96 Å and 4/5 of the Co–Co pairs at 5.57 Å)", "energy_meV_per_magnetic_atom": -6.4}, {"order": "parallel spins", "energy_meV_per_magnetic_atom": 0}, {"order": "spins opposed in none of the Co–Ir pairs at 3.93 Å, half at 3.96 Å and 3/5 of the Co–Co pairs at 5.57 Å", "energy_meV_per_magnetic_atom": 1.9}, {"order": "Co opposed to Ir (spins opposed in all of the Co–Ir pairs at 3.93 Å, all at 3.96 Å and none of the Co–Co pairs at 5.57 Å)", "energy_meV_per_magnetic_atom": 62}]}, "structure": {"cell": {"a": 5.558, "b": 5.578, "c": 5.565, "alpha": 59.8, "beta": 61.1, "gamma": 60.28}, "sites": [["Sr", "2i", 0.253, 0.2493, 0.2485], ["Co", "1a", 0, 0, 0], ["Ir", "1h", 0.5, 0.5, 0.5], ["O", "2i", 0.1966, 0.7323, 0.3171], ["O", "2i", 0.285, 0.7167, 0.7659], ["O", "2i", 0.2963, 0.2211, 0.7736]], "relaxed_in": "r²SCAN+U (U = 2.3 eV on Co)", "starting_structure": "a calculated one, made by putting other elements into a structure from the Materials Project or the Crystallography Open Database and relaxing it with the learned potential PET-OMat"}, "ground_state": {"method": "r²SCAN+U", "program": "dft", "energy_above_hull_meV_per_atom": 0}, "notes_on_the_results": {"notes": ["By their coarse meshes of k-points, the list's energies can be several meV off.", "Spins are opposed in all of the Co–Ir pairs at 3.90 Å and in none at 3.96 Å. The spins form alternating (101) layers, 3.9 Å apart. The pairs that O bridges at over 140° are Co–O–Ir at 3.90 Å (160°), all opposed; and Co–O–Ir at 3.96 Å (164°) and 3.99 Å (169°), all parallel.", "This is the lowest state found from 13 collinear starts. The list's distances and energies, per Co or Ir atom, are from rougher runs with fewer k-points, on the structure relaxed from parallel spins. With the two compared states relaxed and with the full k-points, this state lies 11.4 meV per Co or Ir atom below parallel spins. The list leaves out further states, from +4.1 up.", "The electrons with a U may settle in several states, and this is the lowest that a search found in this cell.", "The crystal has moments on Ir, which has no U, and in our tests on such compounds the gap in r²SCAN+U was typically a third of HSE06's."]}}